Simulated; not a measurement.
{"formula": "NaAuGeTe3", "space_group": "P2_1/m", "property": "Mössbauer parameters", "of": {"nucleus": "197Au"}, "method": {"name": "r²SCAN+rVV10", "program": "dft", "known_error": "Those of linear gold(I) were 11 to 38% too small, and those of square-planar gold(III) up to 1.9 mm/s off, most of all where the measured one is near zero."}, "notes": ["Spin–orbit coupling is left out, which can move the gradients at and beside Au and Te. In our tests it moved some heavy elements' by next to nothing, and Bi's in Bi₂Se₃ by over half."], "caution": "The crystal's structure or ground state is in some doubt; see the notes after the results.", "values": {"sites": {"Au": {"isomer_shift_mm_per_s": null, "quadrupole_splitting_mm_per_s": 2.86, "Vzz_1e21_V_per_m2": 26.7, "asymmetry": 0.25, "Vzz_axis": "at 87° to its shortest bond (to Te)"}}}, "structure": {"cell": {"a": 9.099, "b": 4.035, "c": 9.882, "beta": 103.29}, "sites": [["Na", "2e", 0.012, 0.25, 0.259], ["Au", "2e", 0.3597, 0.25, 0.1426], ["Ge", "2e", 0.3875, 0.25, 0.5138], ["Te", "2e", 0.4415, 0.25, 0.7948], ["Te", "2e", 0.8187, 0.25, 0.4908], ["Te", "2e", 0.8352, 0.25, 0.9373]], "relaxed_in": "r²SCAN+rVV10", "starting_structure": "a calculated one from the Alexandria database"}, "ground_state": {"method": "r²SCAN+rVV10", "program": "dft", "energy_above_hull_meV_per_atom": 52, "magnetic_order": "none"}, "notes_on_the_results": {"notes": ["The parameters are for atoms at rest. Velocities are for the γ ray of 77.3 keV. The splitting has the sign of eQVzz, for the ground level's tabulated quadrupole moment Q of +547 mb (Stone, IAEA, INDC(NDS)-0833, 2021).", "At Au the isomer shift comes out as +2.21 mm/s.", "By Löwdin's projections in the DFT code, Au's d orbitals hold 9.58 electrons, and dxy + dx²−y² − (dxz + dyz)/2 − dz² is −0.28, with z along the axis of Vzz. These counts move charge from anions to cations, so they compare only between sites with like neighbours, and to about 0.03 electron. A positive imbalance makes Vzz more positive, but uneven p orbitals, which aren't counted, often outweigh it.", "The isomer shift is against a source in Pt, from the density at the nucleus by a straight line that is fitted to the measured shifts of 12 sites. It misses those by nearly a fifth of their range, so the shift isn't given as a value.", "The remaining notes are on the crystal's structure and ground state.", "The ground state's bands, in r²SCAN+rVV10, touch or overlap only slightly, and that functional can close a real gap."]}, "run_times": {"this_property": ["r²SCAN+rVV10 single point with electric field gradients (12 atoms, 528 k-points): 94 s on 16 vCPUs (Intel Xeon).", "r²SCAN+rVV10 single point with electric field gradients on a coarser k-mesh as a check (12 atoms, 252 k-points): 2.7 min on 4 vCPUs (Intel Xeon).", "r²SCAN+rVV10 single point (12 atoms, 252 k-points): 39 s on 16 vCPUs (Intel Xeon).", "Together these used 46 vCPU-minutes."]}}